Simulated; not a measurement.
{"formula": "SnO2", "space_group": "P4_2/mnm", "property": "point defect", "of": {"defect": "interstitial O"}, "method": {"name": "HSE06 supercell at one k-point, with the atoms relaxed from where r²SCAN left them after a search in PBEsol, and corrected for its size, with r²SCAN's changes of energy in a larger supercell of 144 atoms", "program": "VASP 6.6.1, with our DFT code for the band gap and the permittivities, and pydefect 0.10.1 for the correction", "known_error": "This sort of defect wasn't checked systematically, but donors' levels deeper than 0.1 eV were 0.3 eV from measured ones on average, and anion vacancies' 0.5 eV; those tests had no larger supercell and no relaxation in the hybrid."}, "notes": ["Charges from +2 to −2 were calculated, in a supercell of 72 atoms whose images lie 9.5 Å apart. There, at one mean-value k-point, away from Γ, VASP relaxed 21 defect structures with PBEsol, and then, with r²SCAN, the best at each charge that the defect held. A relaxation stops, often at its first step in the second functional, once it is predicted to gain under 4 meV more in the first or 8 meV in the second, and that gain is counted. One that runs out of steps may have up to 50 meV left. The size correction (after Kumagai and Oba) uses a static permittivity of 9.6 to 11.9 by axis.", "Each charge's spin was chosen in PBEsol, at a k-point that splits degenerate levels, so a higher one may be the true one. Only the nearest neighbours are listed, so longer bonds may be left out.", "The remaining notes are on the crystal's structure and ground state.", "The gap of an oxide of Zn, Cd, In or tetravalent Sn in r²SCAN is often half the real one."], "caution": "Some of these results are doubtful; see the notes after them.", "values": {"host_band_gap_eV": 2.84, "stable_charges": [2, 1, 0], "transition_levels": [{"charges": "+2/+1", "above_valence_band_eV": 0.38, "below_conduction_band_eV": 2.46}, {"charges": "+1/0", "above_valence_band_eV": 0.74, "below_conduction_band_eV": 2.1}], "capture_of_a_carrier": {"charge_before": 1, "captures": "electron", "zero_phonon_line_eV": 2.1, "relaxation_energy_eV": 1.48, "mean_phonon_energy_meV": 89, "huang_rhys_factor": 16.7, "classical_barrier_to_nonradiative_capture_eV": 0.06, "emission_peak_if_radiative_eV": null, "emission_width_at_300_K_eV": null}}, "structure": {"cell": {"a": 4.76, "c": 3.201}, "sites": [["Sn", "2a", 0, 0, 0], ["O", "4f", 0.3059, 0.3059, 0]], "relaxed_in": "r²SCAN", "starting_structure": "a measured one from the Crystallography Open Database"}, "ground_state": {"method": "r²SCAN", "program": "our DFT code", "energy_above_hull_meV_per_atom": 0, "magnetic_order": "none"}, "notes_on_the_results": {"notes": ["VASP then relaxed the perfect cell and five of the defect's structures in HSE06, on the same lattice. The perfect cell's atoms hardly moved. The valence-band top is the perfect cell's highest level, moved by r²SCAN's step from its k-point to the true top, and the gap of 2.8 eV is HSE06's by our DFT code. These values leave out spin–orbit coupling, which hardly changes the ground state's gap.", "With r²SCAN, VASP also relaxed the states that are stable or nearly so in a larger supercell, of 144 atoms whose images lie 13.5 Å apart, and corrected them likewise. That changed their energies by +0.02 eV at +2, −0.03 eV at +1 and −0.02 eV at 0. HSE06 wasn't run in that cell, and its energies at those charges are given the same changes.", "As the Fermi level rises through the gap, the defect's charge goes from +2 to +1, then 0. (+2/+1) lies 0.38 eV above the valence-band top and 2.46 eV below the conduction-band bottom. (+1/0) lies 0.74 eV above the valence-band top and 2.10 eV below the conduction-band bottom. No negative state was found to be stable in the gap.", "Counting from the valence-band top, the study from r²SCAN's energies, in the same gap, has (+2/+1) at 0.20 eV; (+1/0) at 0.77 eV.", "At a charge of 0, it has 1 O at 1.46 Å, and one O atom has moved 0.7 Å away from it. At a charge of +1, with one unpaired electron and 91% of the atoms' spin on two O, it has 1 O at 1.33 Å. At a charge of +2, it has 2 O at 1.43 Å.", "The defect's own relaxation in HSE06 gained 0.17 eV at +2, 0.34 eV at +1, 0.06 eV at 0, 0.03 eV at −1 and 0.02 eV at −2.", "At a charge of +1 the defect can capture an electron from the conduction-band bottom, which frees 2.10 eV. The atoms then move, by 3.5 amu^½ Å in mass-weighted distance, and give 1.48 eV to phonons, so the emission peaks at 0.62 eV. Of that relaxation, 0.33 eV is the correction for the cell's size, mostly for the ions' polarisation beyond it. The motion and its forces are only those within the cell. By the forces that set off that motion, the phonons' mean energy is 89 meV, and so the Huang–Rhys factor is 17. That makes the band 0.86 eV wide at half its height in the cold, and 0.88 eV at 300 K. The two states' parabolas cross 0.06 eV up, which is the classical barrier to capture without light. Any error in HSE06's gap passes into these energies. Stiff modes rule the phonons' mean energy, so the Huang–Rhys factor is a lower bound. By these energies so much of what the capture frees goes to phonons that it would hardly give light, so its peak and width are only for information. In our one test, HSE06 put the emission of C in GaN 0.6 eV too low.", "In the study in r²SCAN, the last hole at a charge of +2 is bound hardly more deeply, if at all, than one that traps itself in the perfect crystal, which gains 0.19 eV with its self-interaction avoided. So it may belong or pass to the host, and that charge may not be stable. HSE06 often makes so wide a gap too narrow, by a few tenths of an eV or, in the widest, by over 2 eV, so levels may lie further from one edge or both than is given, and one just inside the true gap may be missed."]}, "run_times": {"this_property": ["Our DFT code, r²SCAN single point (6 atoms, 175 k-points): 2 s on 4 vCPUs (AMD EPYC).", "Our DFT code, HSE06 single point (6 atoms, 175 k-points): 9 s on 16 vCPUs (AMD EPYC).", "Our DFT code, r²SCAN single point with band energies (6 atoms, 250 k-points, bands at 4 k-points): 5 s on 4 vCPUs (AMD EPYC).", "Our DFT code, r²SCAN DFPT Γ-point phonons, permittivity and Born charges with their ground state (6 atoms, 192 k-points, further k-points of its own for the field's response): 4 s on one H100 GPU.", "pydefect, finite-size charge corrections, 25 runs: 2 to 3 s each on 4 vCPUs, summing to 53 s.", "Its runs, timed or not, include those on the perfect crystal, and the semilocal search for the defect's structures."]}}